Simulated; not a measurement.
{"formula": "KNi2S2", "space_group": "I4/mmm", "property": "magnetocrystalline anisotropy and orbital moments", "method": {"name": "r²SCAN with spin–orbit coupling, in the projected form, by second variation, summed by tetrahedra", "program": "dft", "known_error": "On 20 ferromagnetic metals in our tests, given their measured structures and orders, it had the measured easy direction for 16 and the anisotropy constant within a factor of two for 10, but another order can reverse its sign. r²SCAN has no unique form for spins that can tilt. On 60 random magnets with small cells, in the DFT code but with smearing, older PAW data and coarser k-meshes, the spin–orbit part in its multicollinear form, which we trust less, differed from the projected form's by a median of 21%, and had the other sign for 6. In the projected form, second variation came within 10% of self-consistent runs for 56 of the 58 of those that had both."}, "notes": ["The anisotropy field is 2K/M, the magnetic hardness is √(K/μ₀M²), and the bound on the energy product is for a coercivity as large as that field.", "The anisotropy is for 0 K, and includes the dipolar energy. We haven't tested the orbital moments against measurements.", "The remaining notes are on the crystal's structure and ground state.", "r²SCAN can give a metal moments that are too large, or that the real one lacks, and can choose the wrong order."], "caution": "The crystal's structure or ground state is in some doubt; see the notes after the results.", "values": {"anisotropy_constant_MJ_per_m3": 1.04, "anisotropy_energy_meV_per_magnetic_atom": 0.29, "easy_axis": "c", "direction_is_clear_of_the_k_point_error": true, "anisotropy_field_T": 7.3, "magnetic_hardness_parameter": 3.2, "bound_on_the_energy_product_kJ_per_m3": 25, "spin_magnetisation_T": 0.36, "orbital_moments_μB": {"spins along c": {"Ni": 0.09}, "spins along a": {"Ni": 0.057}}}, "structure": {"cell": {"a": 3.708, "c": 13.137}, "sites": [["K", "2a", 0, 0, 0], ["Ni", "4d", 0, 0.5, 0.25], ["S", "4e", 0, 0, 0.3513]], "relaxed_in": "r²SCAN", "starting_structure": "a measured one from the Crystallography Open Database"}, "ground_state": {"method": "r²SCAN", "program": "dft", "energy_above_hull_meV_per_atom": 41, "magnetic_order": "ferromagnetic", "kind_of_order_is_decided_in_this_method": false}, "notes_on_the_results": {"notes": ["Spin–orbit coupling is added to the collinear state by second variation. In r²SCAN the spin moments within atomic spheres are Ni 1.09, S 0.22 μB.", "The easy axis is c. Spins at right angles to it, along a, cost 0.293 meV per magnetic atom more, so K = 1.04 MJ/m³, to within about 0.02 from the k-points and how they are summed.", "In meV per magnetic atom, the energy along a less that along c is made of +0.315 from spin–orbit coupling in second variation with smearing, −0.009 from removing the smearing and −0.013 from the dipolar fields between the atoms (without a sample's shape). Half the change in each element's spin–orbit energy is K −0.001, Ni +0.378, S −0.043. That splits what two elements cause together equally between them, and would add up to the first part if second order were exact.", "Orbital moments are means over a site's atoms, projected on orthogonalised (Löwdin) atomic orbitals, in second variation, and positive where parallel to the atom's spin.", "The dipolar part is summed over the spin density of the run without spin–orbit coupling. It leaves out each atom's field on itself, taking an atom to be all the points that lie nearest to it. With touching spheres as the atoms, it would be −0.012 meV per magnetic atom, in place of −0.013.", "In its projected form, r²SCAN sees the spin density only along the direction that is being tested, so a tilt of the spins away from that direction has no exchange field.", "The finest k-mesh has 4,096 points. The directions' energies are summed on it by tetrahedra, which have no smearing but converge more slowly with the k-mesh. The density, the spin and orbital moments and the elements' shares have a Gaussian smearing of 0.1 eV. The PAW data and the cutoff, of 528 eV, are the defaults of the DFT code.", "The remaining notes are on the crystal's structure and ground state.", "The magnetic order is undecided, since the lowest states are too close to rank with confidence."]}, "run_times": {"this_property": ["r²SCAN single point (5 atoms, 512 k-points, spin-polarised): 11 s on 4 vCPUs (Intel Xeon).", "NumPy and SciPy, dipolar sum over the spin density: 2 s on 4 vCPUs (Intel Xeon).", "r²SCAN single point with force-theorem magnetic anisotropy, continued from the converged state, 2 runs (5 atoms, 512 k-points, spin-polarised): 34 s and 86 s (4,096-point k-mesh for the non-self-consistent bands) on 4 vCPUs (Intel Xeon).", "Together these used 8.9 vCPU-minutes."]}}